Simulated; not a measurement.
{"formula": "Ca3Sc2Ge3O12", "space_group": "Ia-3d", "property": "lattice thermal conductivity", "of": {"temperature_K": 300}, "method": {"name": "the phonons' Boltzmann equation with three-phonon, four-phonon and isotope scattering, and wave-like tunnelling between branches, on forces from r²SCAN", "program": "The DFT code, phono3py 4.13 and FourPhonon 1.3, with our own scripts for the force constants and the isotopes' scattering", "known_error": "In our test of r²SCAN near 300 K on 44 crystals that are bonded in three dimensions, it lay typically 13% above single crystals' measured values and 50% above polycrystals', and one in ten was off by a factor of 2. Our tests used an earlier version of our scripts."}, "notes": ["The conductivity is a mean over directions, for the perfect lattice as it is at 0 K, whether or not that survives to this temperature.", "The force constants were fitted to the forces in 18 randomly displaced supercells, with Born charges found by perturbation theory with r²SCAN.", "The strongest bonds set the cubic forces' share, which says little of a loosely held atom.", "The carriers' medians are weighted by the heat that each mode carries, and that of the free path needn't be the product of the other two. These medians follow whichever modes still carry the heat, so more scattering can raise them.", "Branches are counted from the lowest at each wavevector.", "The phonons' mesh has 125 wavevectors, and a listed mode's share of the heat is that of all its equivalent wavevectors together. The modes nearest Γ also stand for the longer waves that the mesh misses, so their shares, and those of the lowest frequencies, depend on the mesh.", "Tunnelling between branches is in the conductivity, and is left out of the shares of the heat and of the medians.", "Wavevectors q are in the reciprocal axes of the conventional cell.", "The remaining notes are on the crystal's structure and ground state.", "The gap in r²SCAN is typically 20 to 30% too narrow, by our tests."], "structure": {"cell": {"a": 12.511}, "sites": [["Ca", "24c", 0.125, 0, 0.25], ["Sc", "16a", 0, 0, 0], ["Ge", "24d", 0.375, 0, 0.25], ["O", "96h", 0.0349, 0.0528, 0.6552]], "relaxed_in": "r²SCAN", "starting_structure": "a measured one from the Crystallography Open Database"}, "values": {"conductivity_W_per_m_K": 5.4, "isotopically_pure_conductivity_W_per_m_K": 5.5, "conductivity_in_100_nm_grains_W_per_m_K": 3.7, "frequency_below_which_heat_is_carried_in_100_nm_grains_cm-1": {"50%": 84, "90%": 219}, "percent_of_heat_by_the_lowest_three_branches_in_100_nm_grains": 57, "lattice_thermal_diffusivity_mm2_per_s": 2.1, "isochoric_heat_capacity_MJ_per_m3_K": 2.54, "heat_carriers": {"median_free_path_nm": 52, "median_speed_km_per_s": 3.9, "median_lifetime_ps": 13, "percent_of_heat_capacity_that_carries_half_the_heat": 0.4}, "frequency_below_which_heat_is_carried_cm-1": {"50%": 54, "90%": 171}, "percent_of_heat_by_frequency_cm-1": {"0 to 50": 22, "50 to 100": 53, "100 to 150": 12, "150 to 200": 5, "200 to 250": 3, "250 to 300": 1, "over 300": 4}, "percent_of_heat_by_branch": {"1": 25, "2": 21, "3": 26, "4": 2, "5": 3, "6": 2, "7 to 240": 21}, "modes_that_carry_the_most_heat": [{"branch": 3, "at": "q = (1/5, 1/5, 0)", "equivalent_wavevectors": 12, "frequency_cm-1": 54, "speed_km_per_s": 7.1, "lifetime_ps": 21, "percent_of_heat": 17.5}, {"branch": 1, "at": "q = (1/5, 1/5, 0)", "equivalent_wavevectors": 12, "frequency_cm-1": 30, "speed_km_per_s": 3.9, "lifetime_ps": 40, "percent_of_heat": 9.8}, {"branch": 2, "at": "q = (1/5, 1/5, 0)", "equivalent_wavevectors": 12, "frequency_cm-1": 33, "speed_km_per_s": 4.3, "lifetime_ps": 26, "percent_of_heat": 7.9}, {"branch": 1, "at": "q = (2/5, 1/5, 1/5)", "equivalent_wavevectors": 24, "frequency_cm-1": 52, "speed_km_per_s": 3.9, "lifetime_ps": 17, "percent_of_heat": 6.0}, {"branch": 2, "at": "q = (2/5, 1/5, 1/5)", "equivalent_wavevectors": 24, "frequency_cm-1": 54, "speed_km_per_s": 4.0, "lifetime_ps": 13, "percent_of_heat": 5.0}, {"branch": 3, "at": "q = (2/5, 1/5, 1/5)", "equivalent_wavevectors": 24, "frequency_cm-1": 92, "speed_km_per_s": 5.9, "lifetime_ps": 5.5, "percent_of_heat": 4.6}, {"branch": 1, "at": "q = (3/5, 1/5, 0)", "equivalent_wavevectors": 24, "frequency_cm-1": 64, "speed_km_per_s": 3.5, "lifetime_ps": 12, "percent_of_heat": 3.0}, {"branch": 2, "at": "q = (3/5, 1/5, 0)", "equivalent_wavevectors": 24, "frequency_cm-1": 66, "speed_km_per_s": 3.5, "lifetime_ps": 9.7, "percent_of_heat": 2.6}], "heat_capacity_weighted_anharmonic_linewidth_percent_of_frequency": 1.4, "cubic_forces_at_classical_thermal_displacements_percent_of_harmonic": 15, "four_phonon_percent_of_heat_carrying_phonons_scattering": 5, "tunnelling_percent_of_conductivity": 18}, "ground_state": {"method": "r²SCAN", "program": "dft", "energy_above_hull_meV_per_atom": 0, "magnetic_order": "none"}, "notes_on_the_results": {"notes": ["The isotopes' scattering is by Tamura's formula, with each atom's density of modes from our own sum over 4,166 wavevectors, in place of phono3py's widths.", "The conductivity may not be converged, since the mesh of phonons has only 125 wavevectors.", "The conductivity would be 4% higher without four-phonon scattering, and 1% higher in the relaxation-time approximation.", "Our own correction for the longest sound waves, which phono3py's mesh samples poorly, gives 16% of the conductivity.", "The grains' walls are taken to scatter every phonon. The conductivity in grains includes 0.98 W/(m K) of tunnelling, which was calculated again with the walls' scattering added to the modes' widths.", "Tunnelling isn't calculated again for the mean values without four-phonon scattering and with one isotope of each element, but is held at 0.98 W/(m K).", "By the fitted force constants, the lowest optical mode at Γ is 105 cm⁻¹, with 43% of its kinetic energy on Ge, 24% on O, 22% on Sc and 11% on Ca; and the lowest mode of the waves that double the cell, at N, is 70 cm⁻¹, moving the atoms mostly across the wavevector, with 37% of its kinetic energy on Ge, 29% on O, 18% on Ca and 16% on Sc. A mode can be low because its atoms are heavy, so these shares needn't show which atom is held most loosely.", "A separate calculation of its harmonic spectrum, by frozen waves, found no imaginary mode at its own wavevectors."]}, "run_times": {"this_property": ["Drawing of randomly displaced supercells: 7 s on 4 vCPUs (Intel Xeon).", "r²SCAN single point, 22 runs: from 37 s (320 atoms, 1 k-point) to 2.3 min (400 atoms, 2 k-points) on 16 vCPUs (AMD EPYC), summing to 25 min.", "r²SCAN DFPT permittivity and Born charges with their ground state (80 atoms, 3×3×3 k-mesh, further k-points of its own for the field's response): 68 s on 16 vCPUs (AMD EPYC).", "phono3py and FourPhonon, phonon Boltzmann transport with three-phonon scattering and randomly sampled four-phonon processes, after a fit of force constants to given forces (80 atoms, 125 three-phonon q-points): 9.4 min on 60 vCPUs (AMD EPYC).", "Together these used 16 vCPU-hours."]}}